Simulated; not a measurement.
{"formula": "Tl2PbPuCl8", "space_group": "P2/m", "property": "relaxed structure and formation energy", "method": {"name": "r²SCAN+rVV10", "program": "dft", "known_error": "On compounds of Pa to Cm in our tests, with or without rVV10, it missed over 50 measured formation enthalpies by 0.07 to 0.08 eV per atom and 147 volumes by 2.2% on average."}, "notes": ["A learned potential took the relaxation's first steps, and DFT finished it. No distortion of lower symmetry was looked for, except any that an order of spins or orbitals brings, so the crystal may be unstable against one.", "The values with spin–orbit coupling rest on a further run, with no atom moved and the spins started along c. All the others leave it out. With Pa to Cm we haven't tested the coupling's effect on the formation energy against measurement, and it can differ much between functionals and between programs.", "The hull is built from a list of measured and predicted phases of these elements, in the same method. Most of those were relaxed by a learned potential and then loosely by DFT, which in a few left the potential's cell as it was.", "In our tests the cohesive energies of Th to Cm missed by up to 1 eV per atom.", "Without spin–orbit coupling, which lowers free atoms of Tl, Pb, Bi and Po, the cohesive energy is too high.", "The density takes Pu's mass number as 244.", "A label such as Cl1 counts that element's sites, in the structure's order.", "Our list of phases has no other structure of this formula, so none was compared.", "A partly filled 5f shell has several states in r²SCAN, and a calculation can end in one that is up to 0.1 eV per atom above the lowest, with another gap and another ranking of the magnetic orders.", "The moments on plutonium are the spins alone, without the orbital moment, which opposes the spin and is usually as large or larger. The real moments on plutonium, and their order, may be quite different, or they may vanish.", "Plutonium has no stable isotope, so this crystal is radioactive.", "r²SCAN+rVV10 can choose the wrong magnetic order, or give one to a crystal that really has none."], "caution": "Some of these results are doubtful; see the notes after them.", "values": {"formation_energy_eV_per_atom": -1.613, "energy_above_hull_meV_per_atom": 81, "cohesive_energy_eV_per_atom": 3.45, "band_gap_eV": 0.43, "gap_is_direct": false, "least_direct_gap_eV": 0.49, "density_g_per_cm3": 5.11, "volume_Å3_per_atom": 30.98, "magnetic_order": "ferromagnetic", "kind_of_order_is_decided_in_this_method": false, "net_moment_μB_per_formula_unit": 4.0, "formation_energy_with_spin_orbit_eV_per_atom": -1.564, "band_gap_with_spin_orbit_eV": 0.47, "dimensions_of_bonding": 2, "is_polar": false, "nearest_neighbours_Å": {"Pu–Cl": 2.56, "Pb–Cl": 2.83, "Tl–Cl": 3.0}, "neighbours": {"Tl": "6 Cl (2 at 3.00, 2 at 3.17 and 2 at 3.47 Å) [2 more Cl at 3.60 Å]", "Pb": "6 Cl (2 at 2.83 and 4 at 3.02 Å) [PbCl₆ octahedron, angles 73 to 107°]", "Pu": "6 Cl (2 at 2.56 and 4 at 2.65 Å) [PuCl₆ octahedron, angles 82 to 98°]", "Cl1": "1 Pb at 2.83 Å and 2 Tl at 3.00 Å", "Cl2": "1 Pu at 2.56 Å and 2 Tl at 3.17 Å", "Cl3": "1 Pu at 2.65 Å, 1 Pb at 3.02 Å and 1 Tl at 3.47 Å"}, "lowest_mixture_of_other_formulas": [{"formula": "Tl2PuCl6", "space_group": "P2_1/c", "share_of_atoms": 0.75, "formation_energy_eV_per_atom": -1.772, "structure_is_by_analogy": true}, {"formula": "PbCl2", "space_group": "Pnma", "share_of_atoms": 0.25, "formation_energy_eV_per_atom": -1.464, "structure_is_from": "the Materials Project"}], "energy_above_that_mixture_meV_per_atom": 81}, "structure": {"cell": {"a": 7.612, "b": 8.791, "c": 5.682, "beta": 102.16}, "sites": [["Tl", "2i", 0, 0.2461, 0], ["Pb", "1g", 0.5, 0, 0.5], ["Pu", "1h", 0.5, 0.5, 0.5], ["Cl", "2m", 0.2772, 0, 0.0335], ["Cl", "2n", 0.3026, 0.5, 0.0753], ["Cl", "4o", 0.2804, 0.2769, 0.5645]], "relaxed_in": "r²SCAN+rVV10", "before_relaxation": {"source": "a calculated one from the Alexandria database", "space_group": "P2/m", "cell": {"a": 6.933, "b": 8.712, "c": 7.201, "beta": 92.17}, "sites": [["Tl", "2i", 0, 0.2468, 0], ["Pb", "1g", 0.5, 0, 0.5], ["Pu", "1h", 0.5, 0.5, 0.5], ["Cl", "2m", 0.2471, 0, 0.1801], ["Cl", "2n", 0.2981, 0.5, 0.1955], ["Cl", "4o", 0.285, 0.2761, 0.6297]]}}, "notes_on_the_results": {"notes": ["Another state ties with parallel spins, which are shown by convention.", "The lowest orders that were compared lie within 1 meV per magnetic atom of each other, so in this method the crystal would order only below about 10 K, if at all, unless other pairs of spins couple more strongly.", "The crystal's relaxation moved far from the starting structure.", "Through its 6 Cl, Tl shares edges with 2 Tl, 2 Pb and 2 Pu. Through its 6 Cl, Pb shares edges with 4 Tl and 2 Pu. Through its 6 Cl, Pu shares edges with 4 Tl and 2 Pb.", "The strongest bonds, judged by their lengths, form layers, and the shortest contact between those is Cl–Cl at 3.29 Å.", "The formation energy is relative to hcp Tl, fcc Pb, distorted δ-Pu (not its usual form, antiferromagnetic in r²SCAN+rVV10, unlike the real metal) and Cl₂ molecules.", "The magnetic order is undecided, since the lowest states are too close to rank with confidence.", "The gap depends on the order: in r²SCAN+rVV10 and on the same k-points, another state, with opposed spins and no net moment, has a gap that is 0.10 eV wider.", "The band gap is indirect, from the zone-boundary point k = (0.5, 0.5, 0) to the zone-boundary point k = (0.5, 0, −0.5). Both edges of the gap belong to the majority spin. The least direct gap within one spin lies at the zone-boundary point k = (0.5, 0.5, −0.5). r²SCAN puts the filled 5f levels of plutonium too high and the empty ones too low, so the real gap may be much wider than r²SCAN's, as it was by 1.5 to 2 eV in our tests of three dioxides. Here k is in the reciprocal axes of the conventional cell.", "Spin–orbit coupling changes the gap by at most a third, and on average narrows the direct gaps by under a third of the least one, so the bands are taken not to be inverted by it.", "A run with spin–orbit coupling can settle in several states, so it was started both afresh and from the saved density of a run without the coupling. The start from the density gives the values with the coupling, since it ended 69 meV per Pu atom below the fresh start, which had a gap of 0.76 eV. These starts can't rule out a still lower state. Each run that read the density was on the DFT code, and its time includes a repeat of the run that saved it."]}, "run_times": {"relaxation_and_ground_state": ["The learned potential PET-OMat, first guess at the structure, which DFT may not use (12 atoms): 13 s on 4 vCPUs (AMD EPYC).", "r²SCAN+rVV10 single point, 2 runs (12 atoms, spin-polarised): 35 s (36 k-points, light settings) and 3.3 min (24 k-points) on 4 vCPUs (Intel Xeon).", "r²SCAN+rVV10 single point, 18 runs (spin-polarised): from 17 s (12 atoms, 40 k-points, light settings) to 2.0 min (24 atoms, 24 k-points, light settings) on 16 vCPUs, summing to 13 min.", "r²SCAN+rVV10 relaxation, unconverged (12 atoms, 48 k-points, spin-polarised, 30 steps): 10 min on 16 vCPUs (Intel Xeon).", "r²SCAN+rVV10 relaxation, 4 runs (spin-polarised, 2 steps): from 72 s (12 atoms, 48 k-points) to 3.4 min (24 atoms, 60 k-points) on 16 vCPUs (Intel Xeon), summing to 7.3 min.", "r²SCAN+rVV10 single point with band energies, 4 runs (12 atoms, spin-polarised): from 22 s (36 k-points, bands at 16 k-points) to 1.9 min (120 k-points, bands at 131 k-points) on 16 vCPUs (Intel Xeon), summing to 4.3 min.", "r²SCAN+rVV10+SOC single point with band energies, 2 runs (12 atoms, 36 k-points): 2.5 min (bands at 16 k-points) and 8.3 min (with a search for the band edges over many further k-points) on 16 vCPUs (Intel Xeon).", "r²SCAN+rVV10+SOC single point with band energies, 2 runs (12 atoms, 36 k-points): 12 min (bands at 16 k-points) and 46 min (with a search for the band edges over many further k-points) on 4 vCPUs (Intel Xeon).", "Together these used 16 vCPU-hours."]}}